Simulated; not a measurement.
{"formula": "HgSn2I4", "space_group": "R-3m", "property": "effective masses", "method": {"name": "r²SCAN+rVV10 without spin–orbit coupling or phonons, as the bare bands' conductivity masses, averaged over each edge's carriers at 300 K", "program": "The DFT code and BoltzTraP2 26.3.1", "known_error": "In our tests against HSE06 with spin–orbit coupling, r²SCAN's mean masses were 8% off for the electrons of 12 semiconductors and 13% off for the holes of nine, which were mostly too light."}, "notes": ["A carrier's mass is the harmonic mean over directions.", "The distance to the next band is the least at one k-point, among the states within 0.1 eV of the edge.", "Spin–orbit coupling on its heavy atoms can change the masses markedly.", "Coordinates of k are in the reciprocal axes of the conventional cell.", "The remaining notes are on the crystal's structure and ground state.", "The gap of a halide in r²SCAN+rVV10 is typically 25 to 35% too narrow, by our tests.", "With spin–orbit coupling a gap in r²SCAN+rVV10 is usually too narrow, so it needn't be nearer the real one than the gap without."], "structure": {"cell": {"a": 4.444, "c": 49.647}, "sites": [["Hg", "3a", 0, 0, 0], ["Sn", "6c", 0, 0, 0.4288], ["I", "6c", 0, 0, 0.1333], ["I", "6c", 0, 0, 0.2757]], "relaxed_in": "r²SCAN+rVV10", "starting_structure": "a calculated one from the Alexandria database"}, "values": {"electron_mass_mₑ": 0.34, "electron_masses_by_direction_mₑ": {"in the ab plane": 0.26, "along c": 0.92}, "electron_density_of_states_mass_mₑ": 0.37, "effective_density_of_conduction_states_at_300_K_per_cm3": 5.7e+18, "conduction_bottom_at": "zone-boundary point k = (0, 0, 1.5)", "distance_to_the_next_conduction_band_eV": 0.08, "hole_mass_mₑ": 0.66, "hole_masses_by_direction_mₑ": {"in the ab plane": 0.84, "along c": 0.46}, "hole_density_of_states_mass_mₑ": 0.65, "effective_density_of_valence_states_at_300_K_per_cm3": 1.3e+19, "valence_top_at": "zone-boundary point k = (0, 0, 1.5)", "distance_to_the_next_valence_band_eV": 0.62}, "ground_state": {"method": "r²SCAN+rVV10", "program": "dft", "energy_above_hull_meV_per_atom": 55, "magnetic_order": "none"}, "run_times": {"this_property": ["r²SCAN+rVV10 single point with band energies, 2 runs (7 atoms, 49 k-points): 15 s (bands at 28 k-points) and 16 s (bands at 47 k-points) on 4 vCPUs (Intel Xeon).", "r²SCAN+rVV10 single point with band energies, 4 runs (7 atoms, 49 k-points): from 7 s (bands at 123 k-points) to 18 s (bands at 89 k-points) on 16 vCPUs (Intel Xeon), summing to 50 s.", "BoltzTraP2, band interpolation and Boltzmann transport (7 atoms, 4 bands, 263 irreducible k-points): 7 s on 4 vCPUs (AMD EPYC).", "Together these used 16 vCPU-minutes."]}}